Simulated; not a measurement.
{"formula": "MgAlCrS4", "space_group": "Imma", "property": "altermagnetism and spin splitting", "method": {"name": "r²SCAN", "program": "dft", "known_error": "Its classing of a given order agreed with a second analysis for all 137 antiferromagnets in our tests, so it is as sure as the calculated order and structure."}, "notes": ["The remaining notes are on the crystal's structure and ground state.", "r²SCAN can choose the wrong magnetic order, or give one to a crystal that really has none."], "caution": "The crystal's structure or ground state is in some doubt; see the notes after the results.", "values": {"is_altermagnet": false, "largest_spin_moment_within_a_sphere_μB": 2.77, "best_other_order_less_best_altermagnet_meV_per_magnetic_atom": -18}, "structure": {"cell": {"a": 7.103, "b": 7.195, "c": 10.174}, "sites": [["Mg", "4c", 0.25, 0.25, 0.25], ["Al", "4e", 0, 0.25, 0.6363], ["Cr", "4a", 0, 0, 0], ["S", "8h", 0, 0.0055, 0.2375], ["S", "8i", 0.2357, 0.25, 0.9989]], "relaxed_in": "r²SCAN", "starting_structure": "a calculated one from the Alexandria database"}, "ground_state": {"method": "r²SCAN", "program": "dft", "energy_above_hull_meV_per_atom": 35, "magnetic_order": "antiferromagnetic"}, "notes_on_the_results": {"notes": ["In the calculated order, spins are parallel out to 3.60 Å, and opposed in all of the Cr–Cr pairs at 6.20 Å and in none at 7.10 Å. The real crystal's pattern can be another.", "It isn't an altermagnet, since a translation takes one spin's atoms to the other's, which makes the two spins' bands the same at every k-point. Of the orders that were searched, the best altermagnet lies 18 meV per Cr higher. That compares the best order of each sort on the structure and k-points of the search's rougher runs, and so leaves out what each gains by relaxing.", "The remaining notes are on the crystal's structure and ground state.", "Another structure of this formula, one from the Materials Project in space group Imma too but with its atoms arranged differently, lies 29 meV per atom below the crystal.", "Without a U, the gap in r²SCAN of a compound with moments on an open d shell can be several times too narrow."]}}